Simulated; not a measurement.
{"formula": "Ca2Fe2O5", "space_group": "Fmmm", "property": "magnetocrystalline anisotropy and orbital moments", "method": {"name": "r²SCAN with spin–orbit coupling, in the projected form, by second variation, without the spins' canting", "program": "dft", "known_error": "On insulators with first-row d³ or high-spin d⁵ ions in our tests, it missed the measured anisotropy by up to 0.35 meV per magnetic atom. On eight of those in the DFT code, second variation missed by up to 0.13 meV, which was half of that crystal's measured value, and gave the wrong sign for one with a tiny anisotropy. r²SCAN has no unique form for spins that can tilt. On 60 random magnets with small cells, in the DFT code but with older PAW data and coarser k-meshes, the spin–orbit part in its multicollinear form, which we trust less, differed from the projected form's by a median of 21%, and had the other sign for 6."}, "notes": ["The anisotropy is for 0 K, and includes the dipolar energy. We haven't tested the orbital moments against measurements.", "The remaining notes are on the crystal's structure and ground state.", "In our tests on oxides, the gap in r²SCAN with a U missed measured ones by 0.5 eV on average, and was about as often too wide as too narrow.", "r²SCAN+U can choose the wrong magnetic order, or give one to a crystal that really has none."], "caution": "Some of these results are doubtful; see the notes after them.", "values": {"anisotropy_constant_MJ_per_m3": 0.12, "anisotropy_energy_meV_per_magnetic_atom": 0.044, "easy_axis": "b", "hard_axis": "c", "direction_is_clear_of_the_known_error": false, "orbital_moments_μB": {"spins along b": {"Fe1": 0.016, "Fe2": 0.018}, "spins along a": {"Fe1": 0.017, "Fe2": 0.016}}}, "structure": {"cell": {"a": 7.761, "b": 7.921, "c": 14.671}, "sites": [["Ca", "16m", 0, 0.2218, 0.1441], ["Fe", "8d", 0.25, 0, 0.25], ["Fe", "8g", 0.3177, 0, 0], ["O", "8f", 0.25, 0.25, 0.25], ["O", "8h", 0, 0.3304, 0], ["O", "8i", 0, 0, 0.2704], ["O", "16n", 0.2011, 0, 0.1093]], "relaxed_in": "r²SCAN+U (U = 2.5 eV on Fe)", "starting_structure": "a calculated one from the Materials Project"}, "ground_state": {"method": "r²SCAN+U", "program": "dft", "energy_above_hull_meV_per_atom": 18, "magnetic_order": "antiferromagnetic"}, "notes_on_the_results": {"notes": ["In the calculated order, spins are opposed in all of the Fe2–Fe2 pairs at 2.83 Å and in all of the Fe1–Fe2 pairs at 3.71 Å. An element's sites are numbered as they come in the structure. The real crystal's pattern can be another.", "Spin–orbit coupling is added to the collinear state by second variation. In r²SCAN the spin moments within atomic spheres are Fe1 ±3.75, Fe2 ±3.55, O4 ±0.13 μB. This calculation leaves out the U, so its moments and gap differ from the ground state's. Without spin–orbit coupling, and on a rough k-mesh, the gap is about 1.4 eV.", "The easiest direction comes out as b. Spins along a cost 0.044 meV per magnetic atom more, and along c, the hardest, 0.135. The barrier between the first two is K = 0.124 MJ/m³. K is less than semilocal functionals usually miss by in an insulator, so which direction is easier isn't settled.", "In meV per magnetic atom, the energy along a less that along b is made of +0.0305 from spin–orbit coupling in second variation and +0.0131 from the dipolar fields between the atoms (without a sample's shape). Half the change in each element's spin–orbit energy is Ca +0.0004, Fe +0.0175, O +0.0108. That splits what two elements cause together equally between them, and would add up to the first part if second order were exact.", "Orbital moments are means over a site's atoms, projected on orthogonalised (Löwdin) atomic orbitals, in second variation, and positive where parallel to the atom's spin.", "The dipolar part is summed over the spin density of the run without spin–orbit coupling. It leaves out each atom's field on itself, taking an atom to be all the points that lie nearest to it. With touching spheres as the atoms, it would be +0.0212 meV per magnetic atom, in place of +0.0131.", "In its projected form, r²SCAN sees the spin density only along the direction that is being tested, so a tilt of the spins away from that direction has no exchange field. Symmetry lets the spins cant when they lie along some of these directions. The projected form leaves out the energy of that canting, which can exceed the whole anisotropy, and reverse its sign. Second variation in the multicollinear form, which includes canting but can also give an ion a false anisotropy, above all one of spin ½, would make the whole energy along a less that along b +0.038 meV per magnetic atom, in place of +0.044.", "The finest k-mesh has 144 points, with a smearing of 0.05 eV. The directions are compared by their free energies at that smearing. The PAW data and the cutoff, of 594 eV, are the defaults of the DFT code.", "The remaining notes are on the crystal's structure and ground state.", "The crystal's relaxation began in space group C2/m with 18 atoms in the primitive cell, and ended within 0.03 Å of the higher symmetry of space group Fmmm.", "The crystal lies 18 meV per atom above another structure of this formula, a measured one (COD 7229416) in space group Pnma."]}, "run_times": {"this_property": ["r²SCAN single point (36 atoms, 18 k-points, spin-polarised): 11 s on 8 vCPUs (Intel Xeon).", "NumPy and SciPy, dipolar sum over the spin density: 17 s on 8 vCPUs (Intel Xeon).", "r²SCAN single point with force-theorem magnetic anisotropy, continued from the converged state, 3 runs (36 atoms, 18 k-points, spin-polarised): from 38 s to 2.5 min (144-point k-mesh for the non-self-consistent bands) on 8 vCPUs (Intel Xeon), summing to 4.8 min.", "Together these used 42 vCPU-minutes."]}}